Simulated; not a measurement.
{"formula": "La6PtAs2", "space_group": "P-62m", "property": "orbital make-up of the electronic states", "method": {"name": "r²SCAN+rVV10, with Löwdin's projections of the states", "program": "our DFT code", "known_error": "In our tests on 61 crystals, our DFT code and VASP agreed within 0.05 eV on a centre and 1 point on a share nine times in ten, but another choice of orbitals often changes a share by 10 to 60% of itself, and typically moves a centre by 0.1 eV, or by 0.3 for an early metal's d and 0.7 for a metal's p."}, "notes": ["Our DFT code projects the states on free atoms' orbitals, made orthogonal by Löwdin's method, and our own script averages over energy, so counts and shares are approximate.", "A shell's centre is the mean energy of the middle 80% of its filled states, over all its element's atoms, and its marks are the means around their 10% and 90% points. Its count includes its share of the bonds, so a formally empty shell has one too.", "Energies are from the Fermi level, and states are counted down to −12 eV, or −17 for La 5d, As 4s and As 4p. A shell may have gaps between its marks, so its centre is a mean and needn't be a level. Weight in a distant band can pull a mark far out, and the centre too.", "Densities of states are of both spins, and are converged to about 5%, except beside narrow peaks and in dips. Those at the Fermi level are averaged over about 0.1 eV, so beside a steep edge they take in its tail.", "The rest of the states lies in shells that aren't named, such as most elements' outer s, or in no orbital, as between the atoms. Most metals' empty p shells aren't projected on, so their neighbours' counts and shares take in part of that weight.", "The d shell of La is wide enough to take in part of the neighbours' states, so its weight in the filled states and at the Fermi level can be too high.", "The f shell of La is empty in the free atom, so its count is mixed in from other states, and its weight in the filled states and at the Fermi level depends much on the projection.", "These states are calculated without spin–orbit coupling, which would split Pt 5d."], "caution": "The crystal's structure or ground state is in some doubt; see the notes after the results.", "structure": {"cell": {"a": 8.427, "c": 4.138}, "sites": [["La", "3f", 0.4204, 0, 0], ["La", "3g", 0.7452, 0, 0.5], ["Pt", "1a", 0, 0, 0], ["As", "2d", "1/3", "2/3", 0.5]], "relaxed_in": "r²SCAN+rVV10", "starting_structure": "a calculated one from the Alexandria database"}, "values": {"filled_shells": {"La 5d": {"electrons_per_atom": 2.2, "centre_eV": -1.71, "lower_mark_eV": null, "upper_mark_eV": -0.2}, "La 4f": {"electrons_per_atom": 0.2, "centre_eV": -1.47, "lower_mark_eV": -3.8, "upper_mark_eV": -0.1}, "Pt 5d": {"electrons_per_atom": 8.8, "centre_eV": -3.65, "lower_mark_eV": -4.0, "upper_mark_eV": -3.1}, "As 4s": {"electrons_per_atom": 1.5, "centre_eV": -10.52, "lower_mark_eV": -10.7, "upper_mark_eV": -10.2}, "As 4p": {"electrons_per_atom": 3.7, "centre_eV": -2.67, "lower_mark_eV": -3.4, "upper_mark_eV": -1.6}}, "states_at_the_fermi_level_per_eV_per_atom": 0.79, "mean_states_per_eV_per_atom_in_ranges_from_the_fermi_level": {"−1.5 to 0 eV": 0.74, "−0.3 to 0 eV": 1.08, "0 to 0.3 eV": 0.84, "0 to 1.5 eV": 1.03}, "shares_at_the_fermi_level_percent": {"La 5d": 73, "La 4f": 9, "As 4p": 4, "Pt 5d": 2, "the rest": 12}, "states_at_the_fermi_level_per_eV_per_atom_of_its_element": {"La 5d": 0.86, "La 4f": 0.1, "Pt 5d": 0.12, "As 4s": 0.015, "As 4p": 0.15}}, "ground_state": {"method": "r²SCAN+rVV10", "program": "our DFT code", "energy_above_hull_meV_per_atom": 68, "magnetic_order": "ferrimagnetic", "kind_of_order_is_decided_in_this_method": false}, "notes_on_the_results": {"notes": ["Part of La 5d lies far down, among the s bands, which pull its lower mark down to −5.1 eV, so that isn't given as a value.", "Within 1.5 eV of the Fermi level the density of states, per eV and atom and averaged over about 0.1 eV, is highest (1.56) at the upper end of that range. Within 1.5 eV of the Fermi level it is lowest (0.22) at the lower end of that range.", "The remaining notes are on the crystal's structure and ground state.", "The magnetic order is undecided, since most of the net moment is that of La spins, alone or in chains or layers, on which the other spins' couplings largely cancel, and no order was obtained that differs only in that these alternate. DFT often gives a metal weak moments that the real one lacks, so this one's may not be real.", "In its magnetic order, a distortion shifts atoms by up to 0.02 Å, which is averaged out in the structure that is given."]}, "run_times": {"this_property": ["Our DFT code, r²SCAN+rVV10 single point with density of states, 2 runs (9 atoms, 225 k-points, 1,296-point k-mesh for the density of states, spin-polarised): 3.7 to 10 min each on 16 vCPUs (Intel Xeon)."]}}